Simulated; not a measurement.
{"formula": "GaS", "space_group": "P6_3/mmc", "property": "core-level binding energy in X-ray photoemission", "of": {"line": "S 2p3/2"}, "method": {"name": "HSE06 without the valence electrons' spin–orbit coupling, with a core electron taken out of one atom in a supercell of 72 atoms, and the valence electrons relaxed (ΔSCF)", "program": "dft", "known_error": "In our tests without moments, this calculation in HSE06 missed 25 measured lines of B to Ti by 0.45 eV on average, mostly on the low side."}, "notes": ["The hole leaves the supercell charged. The DFT code adds 0.26 eV for its periodic images, with the electrons' permittivity of 4.9 to 6.4 that it gives in r²SCAN.", "Counted from the valence band's top, an energy tells as much of that top as of the atom's charge, and a spectrum that is counted from the Fermi level would lie higher.", "The energies are the calculation's own, with no measured line to set their scale. In the supercell, the DFT code's search for a lower state of the electrons was off. Satellites, vibrations and surfaces are left out.", "The remaining notes are on the crystal's structure and ground state.", "The gap in r²SCAN+rVV10 is typically 20 to 30% too narrow, by our tests."], "values": {"binding_energy_from_the_valence_band_top_eV": 161.29, "counted_from": "the valence band's top"}, "structure": {"cell": {"a": 3.581, "c": 15.507}, "sites": [["Ga", "4e", 0, 0, 0.1714], ["S", "4f", "1/3", "2/3", 0.1024]], "relaxed_in": "r²SCAN+rVV10", "starting_structure": "a calculated one from the Materials Project"}, "ground_state": {"method": "r²SCAN+rVV10", "program": "dft", "energy_above_hull_meV_per_atom": 0, "magnetic_order": "none"}, "notes_on_the_results": {"notes": ["The same calculation in plain r²SCAN gives 163.65 eV. Part of that difference is the core's own, and alike in all of the element's crystals."]}, "run_times": {"this_property": ["HSE06 single point (8 atoms, 72 k-points): 19 s on 16 vCPUs (AMD EPYC).", "r²SCAN DFPT permittivity and Born charges with their ground state (8 atoms, 128 k-points, 128-point k-mesh for the density and further k-points of its own for the field's response): 17 s on 16 vCPUs (AMD EPYC).", "pydefect, image-charge correction: 2 s on 4 vCPUs (Intel Xeon).", "HSE06 ΔSCF core-level binding energy from a ground state and a spin-polarised core-hole run (72 atoms, 2×2×2 k-mesh): 30 min on 32 vCPUs (Intel Xeon).", "r²SCAN+rVV10 single point (8 atoms, 72 k-points): 16 s on 4 vCPUs (Intel Xeon).", "r²SCAN single point (8 atoms, 72 k-points): 10 s on 4 vCPUs (Intel Xeon).", "r²SCAN ΔSCF core-level binding energy from a ground state and a spin-polarised core-hole run (72 atoms, 2×2×2 k-mesh): 55 s on 16 vCPUs (AMD EPYC).", "Together these used 16 vCPU-hours."]}}